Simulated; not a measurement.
{"formula": "C", "space_group": "Fd-3m", "property": "a dopant's or impurity's charge states, levels and formation energy", "of": {"defect": "Cd on C's site"}, "series": ["Guests on C's site in C (Fd-3m)", "Cd on C's site in different crystals"], "results": {"r²SCAN": {"method": {"name": "r²SCAN supercell at one k-point, searched from several starting structures in PBEsol, corrected for its size, and set against HSE06's band edges, with the energies of the states that are stable or nearly so from a larger supercell of 280 atoms", "program": "VASP 6.6.1 for the supercells and the alignment of the band edges, and our DFT code for the host's permittivities, gap in HSE06 and competing phases, with our own scripts for the search, the relaxations and the size correction", "known_error": "As it's run here, against 16 measured levels of s and p elements on a site (12 in Si or Ge), this method was 0.09 eV off on average, or 7% of the gap (34% at worst), where guessing mid-gap is 31% off. That passed our mark. It gave no value for 2 more. The tests of the method as it's run here weren't blind: the calculation, and our rules for which values count, were refined after results on those cases had been seen, though nothing was fitted to them. Formation energies were checked only for 8 interstitial 3d metals in Si, and were 0.43 eV (16%) from measured ones on average, and mostly too low.", "formation_energies": "They are VASP's, all lowered by 0.33 eV, which is our DFT code's difference from it on single points at a charge of 0, each with its own elements. That is because VASP's PAW files here are lighter. The codes' difference can change with the guest's valence and bonds, so at another charge most of that shift may not apply."}, "values": {"host_band_gap_in_HSE06_eV": 5.3, "stable_charges": [2, 1, 0, -1, -2], "transition_levels": [{"charges": "+2/+1", "above_valence_band_eV": 0.13, "below_conduction_band_eV": 5.17}, {"charges": "+1/0", "above_valence_band_eV": 1.79, "below_conduction_band_eV": 3.51}, {"charges": "0/-1", "above_valence_band_eV": 2.7, "below_conduction_band_eV": 2.6}, {"charges": "-1/-2", "above_valence_band_eV": 3.69, "below_conduction_band_eV": 1.61}], "formation_energy_with_fermi_level_at_valence_band_top_eV": {"+3": 14.63, "+2": 13.92, "+1": 14.05, "0": 15.84, "-1": 18.54, "-2": 22.23}, "formation_energy_with_fermi_level_in_mid_gap_eV": 15.84, "growth_for_these_energies": {"favours_the_defect": "most", "chemical_potentials_from_elements_at_0_K_eV": {"Cd": 0.0, "C": 0.12}, "in_equilibrium_with": ["elemental Cd"]}, "unpaired_electrons": {"+2": 2, "+1": 3, "0": 2, "-1": 1, "-2": 0}}, "bader_charges": {"method": "Bader's partition of r²SCAN's density in our DFT code, on VASP's structures and spins, in units of e. They are usually much smaller than formal charges.", "by_the_cell's_charge": {"+2": {"guest": 0.99, "atom_that_it_replaces": 0.0, "nearest_neighbours": [{"element": "C", "count": 4, "mean_charge": -0.22, "in_the_perfect_crystal": 0.0}]}, "+1": {"guest": 0.95, "atom_that_it_replaces": 0.0, "nearest_neighbours": [{"element": "C", "count": 4, "mean_charge": -0.23, "in_the_perfect_crystal": 0.0}]}, "0": {"guest": 0.89, "atom_that_it_replaces": 0.0, "nearest_neighbours": [{"element": "C", "count": 4, "mean_charge": -0.24, "in_the_perfect_crystal": 0.0}]}, "−1": {"guest": 0.84, "atom_that_it_replaces": 0.0, "nearest_neighbours": [{"element": "C", "count": 4, "mean_charge": -0.25, "in_the_perfect_crystal": 0.0}]}, "−2": {"guest": 0.78, "atom_that_it_replaces": 0.0, "nearest_neighbours": [{"element": "C", "count": 4, "mean_charge": -0.26, "in_the_perfect_crystal": 0.0}]}}}, "second_code": {"method": "Our DFT code repeated the stable states in r²SCAN as single points on VASP's structures and spins, with its own PAW files and its own energies of the elements. It then searched each for a lower electronic state, with the spin free and the atoms held. The structures, the band edges, any change in a larger supercell and any hydrogen-like estimate are taken from the first calculation, so those aren't checked.", "levels_above_valence_band": {"(+2/+1)": {"VASP_eV": 0.13, "dft_eV": 0.15, "difference_as_percent_of_the_gap": 0.5}, "(+1/0)": {"VASP_eV": 1.79, "dft_eV": 1.8, "difference_as_percent_of_the_gap": 0.2}, "(0/−1)": {"VASP_eV": 2.7, "dft_eV": 2.71, "difference_as_percent_of_the_gap": 0.2}, "(−1/−2)": {"VASP_eV": 3.69, "dft_eV": 3.69, "difference_as_percent_of_the_gap": 0.0}}, "formation_energy_from_the_elements_in_mid_gap": {"VASP_eV": 16.05, "dft_eV": 15.72, "difference_as_percent": -2.0}, "search_by_charge": {"+2": "It found no state more than 0.05 eV lower.", "+1": "It found no state more than 0.05 eV lower.", "0": "It found no state more than 0.05 eV lower.", "−1": "It found no state more than 0.05 eV lower.", "−2": "It found no state more than 0.05 eV lower."}}, "g0w0": {"method": "Our DFT code ran G₀W₀ from r²SCAN, without spin–orbit coupling, on the host's own cell, with a k-mesh of 6×6×6, and on the defect's closed shells, with the supercell's 128 sites and one k-point. A closed shell's quasiparticle gives the level with the atoms held, and our own code corrects that for the cell's size, taking its charge as a point. VASP's energy of the relaxation that follows is added where an electron leaves, and subtracted where one arrives. A level that takes several electrons at once is the mean of its steps. These levels weren't converged in the cell's size or checked against measurements, and a d or f level can depend strongly on the functional from which G₀W₀ starts.", "host's_gap_eV": 5.78, "levels": {"(−1/−2)": {"r²SCAN's_level_as_percent_of_HSE06's_gap": 70, "G₀W₀'s_level_above_its_valence_band_eV": 3.82, "as_percent_of_its_gap": 66, "steps": [{"from_charge": -2, "to_charge": -1, "G₀W₀'s_level_with_the_atoms_held_eV": 4.1, "r²SCAN's_relaxation_energy_in_the_first_supercell_eV": 0.1, "change_in_a_larger_supercell_eV": -0.38}]}}}}, "HSE06": {"method": {"name": "HSE06 supercell at one k-point, with the atoms relaxed from where r²SCAN left them after a search in PBEsol, and corrected for its size, with r²SCAN's changes of energy in a larger supercell of 280 atoms", "program": "Our DFT code, after the semilocal runs in VASP 6.6.1, with our own scripts for the search, the relaxations and the size correction", "known_error": "As it's run here, against 18 measured levels of s and p elements on a site (13 in Si or Ge), this method was 0.08 eV off on average, or 9% of the gap (36% at worst), and mostly too high, where guessing mid-gap is 32% off. That passed our mark. The tests of the method as it's run here weren't blind: the calculation, and our rules for which values count, were refined after results on those cases had been seen, though nothing was fitted to them."}, "values": {"host_band_gap_eV": 5.3, "stable_charges": [1, 0, -1, -2], "transition_levels": [{"charges": "+1/0", "above_valence_band_eV": 1.63, "below_conduction_band_eV": 3.67}, {"charges": "0/-1", "above_valence_band_eV": 2.51, "below_conduction_band_eV": 2.79}, {"charges": "-1/-2", "above_valence_band_eV": 3.49, "below_conduction_band_eV": 1.81}], "capture_of_a_carrier": {"charge_before": 0, "captures": "electron", "zero_phonon_line_eV": 2.79, "relaxation_energy_eV": 0.14, "mean_phonon_energy_meV": 117, "huang_rhys_factor": 1.2, "classical_barrier_to_nonradiative_capture_eV": 13.06, "emission_peak_if_radiative_eV": 2.66, "emission_width_at_300_K_eV": 0.3}}}, "DD-RSH-CAM": {"method": {"name": "DD-RSH-CAM supercell at one k-point, with the atoms relaxed from where r²SCAN left them after a search in PBEsol, and corrected for its size, with r²SCAN's changes of energy in a larger supercell of 280 atoms", "program": "Our DFT code, after the semilocal runs in VASP 6.6.1, with our own scripts for the search, the relaxations and the size correction", "known_error": "As it's run here, against 16 measured levels of s and p elements on a site (13 in Si or Ge), this method was 0.10 eV off on average, or 10% of the gap (42% at worst), and mostly too high, where guessing mid-gap is 31% off. That passed our mark. It gave no value for 2 more. The tests of the method as it's run here weren't blind: the calculation, and our rules for which values count, were refined after results on those cases had been seen, though nothing was fitted to them."}, "values": {"host_band_gap_eV": 5.56, "stable_charges": [2, 1, 0, -1, -2], "transition_levels": [{"charges": "+2/+1", "above_valence_band_eV": 0.01, "below_conduction_band_eV": 5.54}, {"charges": "+1/0", "above_valence_band_eV": 1.85, "below_conduction_band_eV": 3.71}, {"charges": "0/-1", "above_valence_band_eV": 2.71, "below_conduction_band_eV": 2.84}, {"charges": "-1/-2", "above_valence_band_eV": 3.68, "below_conduction_band_eV": 1.88}], "capture_of_a_carrier": {"charge_before": 0, "captures": "electron", "zero_phonon_line_eV": 2.84, "relaxation_energy_eV": 0.13, "mean_phonon_energy_meV": 120, "huang_rhys_factor": 1.1, "classical_barrier_to_nonradiative_capture_eV": 13.62, "emission_peak_if_radiative_eV": 2.71, "emission_width_at_300_K_eV": 0.3}}}}, "formation_energy_from_the_elements_in_mid_gap": {"about": "The guest comes from its element at 0 K, and any atom that it replaces returns to its own, so no compound limits their chemical potentials. The Fermi level is in the middle of HSE06's gap, and each method has its own lowest charge there. The elements have r²SCAN's structures and magnetic orders in each method, but for weak moments and moves worth under 0.05 eV, and any change that r²SCAN found in a larger supercell is added in each. Unless it's noted otherwise, the r²SCAN and rev-vdW-DF2 values are VASP's, shifted by our DFT code's difference from it on single points in r²SCAN. The HSE06 value comes from the same code and supercells as its levels, with no dispersion forces. The rev-vdW-DF2 value comes from single points in VASP on r²SCAN's structures and spins, at each charge within 0.5 eV of the lowest in r²SCAN. HSE06's and rev-vdW-DF2's formation energies haven't been checked against measurements. The charge in mid-gap is 0 in r²SCAN, −1 in HSE06, −1 in rev-vdW-DF2. The shift of VASP's values is 0.33 eV downwards.", "r²SCAN": {"program": "VASP, shifted towards our DFT code", "charge": 0, "energy_eV": 15.72}, "HSE06": {"program": "our DFT code", "charge": -1, "energy_eV": 15.88, "by_charge_with_fermi_level_at_valence_band_top_eV": {"+1": 14.4, "0": 16.02, "−1": 18.53, "−2": 22.02}}, "rev-vdW-DF2": {"program": "VASP, shifted towards our DFT code", "charge": -1, "energy_eV": 15.37}, "agreement": {"on_the_sign": "they agree", "spread_eV": 0.51, "spread_as_percent_of_the_mean_size": 3}}, "explaining_quantities": {"about": "These are for the first supercell, and the charges that came out stable, except those whose energy is only an estimate. Each functional relaxes from the last one's structure, and stops once it's predicted to gain under 8 meV more (16 in r²SCAN, after its first step), so distances may be a few hundredths of an Å off its own minimum, or still the last one's. One k-point can split bonds that should be equal, by as much as 6% for a soft centre in a narrow gap, and so a splitting of that size doesn't show a real distortion. A guest's move off its site may be false too. Orbitals are Kohn–Sham ones at the supercell's one k-point, which misses the band edges, and count from that functional's own valence-band top with no correction for the cell's charge, so they aren't transition levels. The nearest atoms needn't all be bonded.", "host_band_edges_on_r²SCAN's_structure_with_the_mean_potentials_aligned": {"r²SCAN": {"valence_band_top_eV": 0.0, "conduction_band_bottom_eV": 4.33}, "HSE06": {"valence_band_top_eV": -0.6, "conduction_band_bottom_eV": 4.7}}, "host_static_permittivity_in_r²SCAN_principal_values": [5.8, 5.8, 5.8], "r²SCAN": {"moments_and_shares": "within VASP's atomic spheres", "nearest_atoms_of_the_replaced_atom_Å": {"C": [1.54, 1.54, 1.54, 1.54]}, "by_charge": {"+2": {"no_atom_moved_in_this_functional": true, "nearest_atoms_Å": {"C": [1.92, 1.92, 1.93, 1.93]}, "guest_off_its_site_Å": 0.03, "largest_move_of_a_host_atom_Å": 0.39, "the_cell's_moment_μB": 2, "moment_on_the_guest_μB": 0.29, "highest_filled_orbital": {"eV": 0.2, "percent_on_the_guest": 18}, "lowest_empty_orbital": {"eV": 0.66, "percent_on_the_guest": 16}}, "+1": {"no_atom_moved_in_this_functional": true, "nearest_atoms_Å": {"C": [1.92, 1.91, 1.92, 1.92]}, "guest_off_its_site_Å": 0.0, "largest_move_of_a_host_atom_Å": 0.38, "the_cell's_moment_μB": 3, "moment_on_the_guest_μB": 0.43, "highest_filled_orbital": {"eV": 0.59, "percent_on_the_guest": 17}, "lowest_empty_orbital": {"eV": 1.35, "percent_on_the_guest": 25}}, "0": {"nearest_atoms_Å": {"C": [1.89, 1.89, 1.93, 1.93]}, "guest_off_its_site_Å": 0.04, "largest_move_of_a_host_atom_Å": 0.37, "the_cell's_moment_μB": 2, "moment_on_the_guest_μB": 0.29, "highest_filled_orbital": {"eV": 1.38, "percent_on_the_guest": 26}, "lowest_empty_orbital": {"eV": 1.94, "percent_on_the_guest": 25}}, "-1": {"nearest_atoms_Å": {"C": [1.9, 1.9, 1.91, 1.92]}, "guest_off_its_site_Å": 0.03, "largest_move_of_a_host_atom_Å": 0.37, "the_cell's_moment_μB": 1, "moment_on_the_guest_μB": 0.15, "highest_filled_orbital": {"eV": 2.1, "percent_on_the_guest": 25}, "lowest_empty_orbital": {"eV": 2.45, "percent_on_the_guest": 24}}, "-2": {"nearest_atoms_Å": {"C": [1.9, 1.9, 1.9, 1.9]}, "guest_off_its_site_Å": 0.01, "largest_move_of_a_host_atom_Å": 0.36, "the_cell's_moment_μB": 0, "highest_filled_orbital": {"eV": 2.64, "percent_on_the_guest": 25}, "lowest_empty_orbital": {"eV": 5.13, "percent_on_the_guest": 0}}}}, "HSE06": {"moments_and_shares": "Hirshfeld's and Voronoi's, in our DFT code", "nearest_atoms_of_the_replaced_atom_Å": {"C": [1.54, 1.54, 1.54, 1.54]}, "by_charge": {"+1": {"nearest_atoms_Å": {"C": [1.91, 1.91, 1.91, 1.91]}, "guest_off_its_site_Å": 0.0, "largest_move_of_a_host_atom_Å": 0.37, "the_cell's_moment_μB": 3, "moment_on_the_guest_μB": 0.45, "highest_filled_orbital": {"eV": 0.57, "percent_on_the_guest": 10}, "lowest_empty_orbital": {"eV": 2.02, "percent_on_the_guest": 13}}, "0": {"nearest_atoms_Å": {"C": [1.89, 1.89, 1.92, 1.92]}, "guest_off_its_site_Å": 0.04, "largest_move_of_a_host_atom_Å": 0.37, "the_cell's_moment_μB": 2, "moment_on_the_guest_μB": 0.31, "highest_filled_orbital": {"eV": 1.51, "percent_on_the_guest": 14}, "lowest_empty_orbital": {"eV": 2.62, "percent_on_the_guest": 13}}, "-1": {"nearest_atoms_Å": {"C": [1.89, 1.89, 1.91, 1.91]}, "guest_off_its_site_Å": 0.03, "largest_move_of_a_host_atom_Å": 0.36, "the_cell's_moment_μB": 1, "moment_on_the_guest_μB": 0.16, "highest_filled_orbital": {"eV": 2.2, "percent_on_the_guest": 14}, "lowest_empty_orbital": {"eV": 3.17, "percent_on_the_guest": 14}}, "-2": {"nearest_atoms_Å": {"C": [1.9, 1.9, 1.9, 1.9]}, "guest_off_its_site_Å": 0.01, "largest_move_of_a_host_atom_Å": 0.36, "the_cell's_moment_μB": 0, "highest_filled_orbital": {"eV": 2.69, "percent_on_the_guest": 14}, "lowest_empty_orbital": {"eV": 6.13, "percent_on_the_guest": 0}}}}, "DD-RSH-CAM": {"moments_and_shares": "Hirshfeld's and Voronoi's, in our DFT code", "nearest_atoms_of_the_replaced_atom_Å": {"C": [1.54, 1.54, 1.54, 1.54]}, "by_charge": {"+2": {"nearest_atoms_Å": {"C": [1.92, 1.92, 1.94, 1.94]}, "guest_off_its_site_Å": 0.04, "largest_move_of_a_host_atom_Å": 0.4, "the_cell's_moment_μB": 2, "moment_on_the_guest_μB": 0.28, "highest_filled_orbital": {"eV": 0.27, "percent_on_the_guest": 9}, "lowest_empty_orbital": {"eV": 1.64, "percent_on_the_guest": 9}}, "+1": {"nearest_atoms_Å": {"C": [1.92, 1.92, 1.92, 1.92]}, "guest_off_its_site_Å": 0.0, "largest_move_of_a_host_atom_Å": 0.38, "the_cell's_moment_μB": 3, "moment_on_the_guest_μB": 0.43, "highest_filled_orbital": {"eV": 0.56, "percent_on_the_guest": 9}, "lowest_empty_orbital": {"eV": 2.44, "percent_on_the_guest": 12}}, "0": {"nearest_atoms_Å": {"C": [1.89, 1.89, 1.92, 1.92]}, "guest_off_its_site_Å": 0.04, "largest_move_of_a_host_atom_Å": 0.37, "the_cell's_moment_μB": 2, "moment_on_the_guest_μB": 0.3, "highest_filled_orbital": {"eV": 1.53, "percent_on_the_guest": 13}, "lowest_empty_orbital": {"eV": 3.02, "percent_on_the_guest": 13}}, "-1": {"nearest_atoms_Å": {"C": [1.89, 1.89, 1.91, 1.91]}, "guest_off_its_site_Å": 0.03, "largest_move_of_a_host_atom_Å": 0.37, "the_cell's_moment_μB": 1, "moment_on_the_guest_μB": 0.16, "highest_filled_orbital": {"eV": 2.21, "percent_on_the_guest": 13}, "lowest_empty_orbital": {"eV": 3.57, "percent_on_the_guest": 13}}, "-2": {"nearest_atoms_Å": {"C": [1.9, 1.9, 1.9, 1.9]}, "guest_off_its_site_Å": 0.01, "largest_move_of_a_host_atom_Å": 0.36, "the_cell's_moment_μB": 0, "highest_filled_orbital": {"eV": 2.67, "percent_on_the_guest": 13}, "lowest_empty_orbital": {"eV": 6.42, "percent_on_the_guest": 0}}}}}, "structure": {"host": {"relaxed_in": "r²SCAN", "relaxed_by": "our DFT code", "origin_choice": 2, "cell": {"a": 3.56}, "sites": [["C", "8a", 0.125, 0.125, 0.125]], "starting_structure": "a measured one from the Crystallography Open Database"}, "defect_in_r²SCAN": {"supercell_vectors_Å": [[7.119, -7.119, 0.0], [7.119, 0.0, 7.119], [0.0, -7.119, 7.119]], "the_16_nearest_atoms_from_the_guest_by_charge_Å": {"+2": [["C", 1.09, -1.12, 1.12], ["C", 1.09, 1.12, -1.12], ["C", -1.15, 1.1, 1.1], ["C", -1.15, -1.1, -1.1], ["C", -0.03, -1.8, -1.8], ["C", -0.03, 1.8, 1.8], ["C", 1.8, -1.82, 0.01], ["C", 1.8, 1.82, -0.01], ["C", 1.8, -0.01, 1.82], ["C", 1.8, 0.01, -1.82], ["C", -0.01, 1.82, -1.82], ["C", -0.01, -1.82, 1.82], ["C", -1.84, -1.81, -0.01], ["C", -1.84, 1.81, 0.01], ["C", -1.85, -0.01, -1.81], ["C", -1.85, 0.01, 1.82]], "+1": [["C", -1.1, 1.11, 1.11], ["C", -1.1, -1.11, -1.11], ["C", 1.11, -1.11, 1.11], ["C", 1.11, 1.11, -1.11], ["C", 0.02, -1.82, 1.82], ["C", 1.82, -0.01, 1.82], ["C", 0.02, 1.82, -1.82], ["C", 1.82, -1.82, 0.01], ["C", 1.82, 1.82, -0.01], ["C", 1.82, 0.01, -1.82], ["C", -1.82, -1.82, -0.01], ["C", -1.82, -0.01, -1.82], ["C", -0.01, -1.82, -1.82], ["C", -1.82, 1.82, 0.01], ["C", -1.82, 0.01, 1.82], ["C", -0.01, 1.82, 1.82]], "0": [["C", 1.04, -1.11, 1.12], ["C", 1.04, 1.11, -1.12], ["C", -1.15, 1.1, 1.1], ["C", -1.15, -1.1, -1.1], ["C", 1.77, 1.82, -0.03], ["C", 1.77, -1.82, 0.03], ["C", 1.77, -0.03, 1.82], ["C", 1.77, 0.03, -1.83], ["C", -0.05, 1.81, 1.81], ["C", -0.05, -1.81, -1.82], ["C", -0.02, -1.83, 1.84], ["C", -1.86, 1.81, 0.01], ["C", -0.02, 1.83, -1.84], ["C", -1.85, -1.82, -0.01], ["C", -1.86, 0.01, 1.82], ["C", -1.86, -0.01, -1.82]], "-1": [["C", 1.07, -1.1, 1.11], ["C", 1.07, 1.1, -1.11], ["C", -1.14, -1.08, -1.08], ["C", -1.15, 1.08, 1.09], ["C", -0.05, -1.8, -1.8], ["C", -0.05, 1.8, 1.81], ["C", 1.8, -1.82, 0.04], ["C", 1.8, 1.82, -0.04], ["C", 1.8, 0.04, -1.82], ["C", 1.8, -0.04, 1.83], ["C", 0.01, -1.82, 1.83], ["C", 0.01, 1.82, -1.82], ["C", -1.85, -1.81, -0.02], ["C", -1.85, -0.02, -1.82], ["C", -1.85, 1.82, 0.02], ["C", -1.85, 0.02, 1.82]], "-2": [["C", 1.09, 1.1, -1.1], ["C", 1.09, -1.1, 1.1], ["C", -1.1, 1.09, 1.1], ["C", -1.11, -1.09, -1.1], ["C", 1.81, 0.04, -1.82], ["C", 1.81, -1.82, 0.04], ["C", 1.81, -0.04, 1.82], ["C", 1.81, 1.82, -0.03], ["C", 0.02, 1.82, -1.82], ["C", 0.02, -1.82, 1.82], ["C", -0.04, -1.82, -1.82], ["C", -1.83, -0.03, -1.82], ["C", -0.04, 1.82, 1.82], ["C", -1.83, 1.82, 0.03], ["C", -1.83, -1.82, -0.03], ["C", -1.83, 0.03, 1.82]]}}}, "notes": {"on all the methods": ["Charges from +4 to −2 were calculated, in a supercell of 128 atoms whose images lie 10.1 Å apart. There, at one mean-value k-point, away from Γ, VASP relaxed 41 defect structures with PBEsol, and then, with r²SCAN, the best at each charge that the defect held. A relaxation stops, often at its first step in the second functional, once it is predicted to gain under 4 meV more in the first or 8 meV in the second (16 after its first step), and that gain is counted. One that runs out of steps may have up to 50 meV left. The size correction (after Kumagai and Oba) uses a static permittivity of 5.8. Of the structures in PBEsol, 20 began from random distortions, at charges of +2, +1, 0, −1 and −2. Where PBEsol left other forms near the best there, the lowest few were relaxed in r²SCAN too. That stage found no clearly lower state that is counted.", "At a charge of −2 the larger supercell changed the energy by far more than is usual, so the two cells may have relaxed to different structures, and the energies and levels there are less sure.", "Only the nearest neighbours are listed, so longer bonds may be left out.", "Every value leaves out spin–orbit coupling, which in r²SCAN hardly changes the host's gap.", "The host was relaxed with its symmetry kept. On a coarser k-mesh that both codes took, VASP's gap with the supercell's PAW files differs from our DFT code's in HSE06 by −0.018 eV (−0.3%), and in DD-RSH-CAM by −0.009 eV (−0.2%).", "DD-RSH-CAM's share of exact exchange comes from the electronic permittivity in r²SCAN, and wasn't made self-consistent. Fitted to the screening in the random-phase approximation on r²SCAN's bands, its inverse range is 1.68 Å⁻¹.", "The search can still miss a lower structure. In 91 settled defects of a random sample, twelve further random starting structures at each charge that they held lowered the least energy at some Fermi level by over 0.1 eV in 11, in r²SCAN's first supercell. The median of those falls was 0.4 eV (17% of the gap), and the largest 1.9 eV. Counting unstable charges too, 27 of 424 states fell by over 0.1 eV. This record's values include no such further random structures.", "To scale any error here, 0.1 eV is 1.9% of this crystal's gap in HSE06. The tests and other runs of ours that the methods' notes cite mostly used earlier builds of the programs."], "on r²SCAN": ["Aligned by the mean electrostatic potential, HSE06's valence-band top lies 0.60 eV below r²SCAN's, and its conduction-band bottom 0.38 eV above r²SCAN's, whose gap is 4.33 eV with the supercell's settings. Unless it is said below, a deep level stays put while those edges move, so its depth changes by that edge's shift.", "With r²SCAN, VASP also relaxed the states that are stable or nearly so in a larger supercell, of 280 atoms whose images lie 12.8 Å apart, and corrected them likewise. That changed their energies by −0.18 eV at +2, −0.35 eV at +1, −0.18 eV at 0, −0.39 eV at −1 and −0.78 eV at −2. The results include those changes, while the structures are the first cell's. Any other charge takes the change of the nearest one that was repeated. Counting from the valence-band top, the first cell alone gave (+2/+1) at 0.30 eV; (+1/0) at 1.62 eV; (0/−1) at 2.92 eV; (−1/−2) at 4.07 eV. A still larger cell might move (+2/+1), (+1/0), (0/−1), (−1/−2) and the formation energy by up to as much again, either way.", "At a charge of −2, it has 4 C at 1.90 Å, where C had 4 C at 1.54 Å. At a charge of −1, with one unpaired electron and 65% of the atoms' spin on two C and one Cd, it has 4 C at 1.90 Å, where C had 4 C at 1.54 Å. At a charge of 0, with two unpaired electrons and 54% of the atoms' spin on two C and one Cd, it has 4 C at 1.89 to 1.93 Å, where C had 4 C at 1.54 Å. At a charge of +1, with three unpaired electrons and 68% of the atoms' spin on one Cd and four C, it has 4 C at 1.92 Å, where C had 4 C at 1.54 Å. At a charge of +2, with two unpaired electrons and 56% of the atoms' spin on two C and one Cd, it has 4 C at 1.92 Å, where C had 4 C at 1.54 Å.", "At a charge of −1 the defect can capture a hole from the valence-band top, which frees 2.70 eV. That relaxation includes its change of +0.03 eV from the first supercell to the larger one in r²SCAN, since that cell changed the two charges' energies unequally. That makes the band 0.27 eV wide at half its height in the cold, and 0.27 eV at 300 K. Any error in HSE06's gap passes into these energies. Stiff modes rule the phonons' mean energy, so the Huang–Rhys factor is a lower bound. In our tests of an earlier version of this method in GaN, emission peaks were 0.15 to 0.9 eV too low, or 4 to 26% of its gap.", "That near the valence-band top, and at so high a charge, (+2/+1) may not lie in the gap at all, given the error of the correction for the cell's size.", "With the Fermi level at the valence-band top, the formation energy is 16.45 eV at a charge of +4. By these runs that charge is never stable, and in a larger cell the defect may not keep it.", "The supercell's shape and volume were held, and the strain around this Cd reaches its images, so the formation energies may be too high or too low.", "At a charge of +3, where it isn't stable, the last carriers may be the band's own, which only so small a cell holds near the defect. The size correction reaches 3.2 eV in the first supercell, so the energy at a charge of +3 is less sure. The level (+2/+1) lies inside r²SCAN's own valence band, and would leave the gap if it moved with that edge to HSE06's. HSE06 often makes so wide a gap too narrow, by a few tenths of an eV or, in the widest, by over 2 eV, so levels may lie further from one edge or both than is given, and one just inside the true gap may be missed. The edges' error also passes into the formation energies of charged states, and of those with a shallow or localised carrier.", "The chemical potentials rest on energies at 0 K in r²SCAN, by our DFT code, of the elements, the host and any competing phases, each relaxed within its symmetry and searched for lower magnetic states in small cells. Those phases were picked from lists of known and predicted crystals by earlier calculations and learned potentials' estimates, so one may have been missed. Unmeasured cells that seem to be only the host with a little of the guest weren't counted.", "Carbon's chemical potential is diamond's own, counted from graphite."], "on HSE06": ["Our DFT code then relaxed the perfect cell and nine of the defect's structures in HSE06, on the same lattice. The perfect cell's atoms hardly moved. The valence-band top is the perfect cell's highest level, moved by HSE06's step from its k-point to the true top, and the gap of 5.3 eV is HSE06's by our DFT code.", "At each structure's end our DFT code searched for a lower electronic state, with the net spin free. The atoms were held in that search, so it can miss a state that is lower only once they have moved. For the states that count it found none more than 0.03 eV lower.", "With r²SCAN, VASP also relaxed the states that are stable or nearly so in a larger supercell, of 280 atoms whose images lie 12.8 Å apart, and corrected them likewise. That changed their energies by −0.18 eV at +2, −0.35 eV at +1, −0.18 eV at 0, −0.39 eV at −1 and −0.78 eV at −2. HSE06 wasn't run in that cell, and its energies at those charges are given the same changes. A still larger cell might move a level by up to as much again, either way. Any other charge takes the change of the nearest one that was repeated.", "As the Fermi level rises through the gap, the defect's charge goes from +1 to 0, then −1, then −2. (+1/0) lies 1.63 eV above the valence-band top and 3.67 eV below the conduction-band bottom. (0/−1) lies 2.51 eV above the valence-band top and 2.79 eV below the conduction-band bottom. (−1/−2) lies 3.49 eV above the valence-band top and 1.81 eV below the conduction-band bottom.", "Counting from the valence-band top, the study from r²SCAN's energies, in the same gap, has (+2/+1) at 0.13 eV; (+1/0) at 1.79 eV; (0/−1) at 2.70 eV; (−1/−2) at 3.69 eV.", "At a charge of −2, it has 4 C at 1.90 Å, where C had 4 C at 1.54 Å. At a charge of −1, with one unpaired electron and 60% of the atoms' spin on two C and one Cd, it has 4 C at 1.90 Å, where C had 4 C at 1.54 Å. At a charge of 0, with two unpaired electrons and 47% of the atoms' spin on two C and one Cd, it has 4 C at 1.89 to 1.92 Å, where C had 4 C at 1.54 Å. At a charge of +1, with three unpaired electrons and 58% of the atoms' spin on one Cd and four C, it has 4 C at 1.91 Å, where C had 4 C at 1.54 Å.", "The defect's own relaxation in HSE06 gained 0.01 eV at +4, 0.01 eV at +3, 0.01 eV at +2, 0.00 eV at +1, 0.01 eV at 0, 0.01 eV at −1 and 0.01 eV at −2.", "At a charge of 0 the defect can capture an electron from the conduction-band bottom, which frees 2.79 eV. The atoms then move, by 0.4 amu^½ Å in mass-weighted distance, and give 0.14 eV to phonons, so the emission peaks at 2.66 eV. That relaxation includes its change of +0.04 eV from the first supercell to the larger one in r²SCAN, since that cell changed the two charges' energies unequally. By the forces that set off that motion, the phonons' mean energy is 117 meV, and so the Huang–Rhys factor is 1.2. That makes the band 0.30 eV wide at half its height in the cold, and 0.30 eV at 300 K. The two states' parabolas cross 13.1 eV up, which is the classical barrier to capture without light. Any error in HSE06's gap passes into these energies. Stiff modes rule the phonons' mean energy, so the Huang–Rhys factor is a lower bound. This hybrid's light, as it's calculated here, wasn't checked against measurement.", "HSE06 often makes so wide a gap too narrow, by a few tenths of an eV or, in the widest, by over 2 eV, so levels may lie further from one edge or both than is given, and one just inside the true gap may be missed."], "on DD-RSH-CAM": ["Our DFT code then relaxed the perfect cell and nine of the defect's structures in DD-RSH-CAM, on the same lattice. The perfect cell's atoms hardly moved. The valence-band top is the perfect cell's highest level, moved by DD-RSH-CAM's step from its k-point to the true top, and the gap of 5.6 eV is DD-RSH-CAM's by our DFT code. DD-RSH-CAM's share of exact exchange falls from 100% at short range to 17% at long range, which is the inverse of the crystal's electronic permittivity, and is half way between at 0.3 Å.", "At each structure's end our DFT code searched for a lower electronic state, with the net spin free. The atoms were held in that search, so it can miss a state that is lower only once they have moved. For the states that count it found none more than 0.03 eV lower.", "With r²SCAN, VASP also relaxed the states that are stable or nearly so in a larger supercell, of 280 atoms whose images lie 12.8 Å apart, and corrected them likewise. That changed their energies by −0.18 eV at +2, −0.35 eV at +1, −0.18 eV at 0, −0.39 eV at −1 and −0.78 eV at −2. DD-RSH-CAM wasn't run in that cell, and its energies at those charges are given the same changes. A still larger cell might move a level by up to as much again, either way. Any other charge takes the change of the nearest one that was repeated.", "As the Fermi level rises through the gap, the defect's charge goes from +2 to +1, then 0, then −1, then −2. (+2/+1) lies 0.01 eV above the valence-band top and 5.54 eV below the conduction-band bottom. (+1/0) lies 1.85 eV above the valence-band top and 3.71 eV below the conduction-band bottom. (0/−1) lies 2.71 eV above the valence-band top and 2.84 eV below the conduction-band bottom. (−1/−2) lies 3.68 eV above the valence-band top and 1.88 eV below the conduction-band bottom.", "Counting from the valence-band top, the study from r²SCAN's energies, in HSE06's gap of 5.3 eV, has (+2/+1) at 0.13 eV; (+1/0) at 1.79 eV; (0/−1) at 2.70 eV; (−1/−2) at 3.69 eV. That puts (+2/+1) 5.17 eV, (+1/0) 3.51 eV, (0/−1) 2.60 eV and (−1/−2) 1.61 eV below HSE06's conduction-band bottom.", "At a charge of −2, it has 4 C at 1.90 Å, where C had 4 C at 1.54 Å. At a charge of −1, with one unpaired electron and 60% of the atoms' spin on two C and one Cd, it has 4 C at 1.90 Å, where C had 4 C at 1.54 Å. At a charge of 0, with two unpaired electrons and 47% of the atoms' spin on two C and one Cd, it has 4 C at 1.89 to 1.92 Å, where C had 4 C at 1.54 Å. At a charge of +1, with three unpaired electrons and 58% of the atoms' spin on one Cd and four C, it has 4 C at 1.92 Å, where C had 4 C at 1.54 Å. At a charge of +2, with two unpaired electrons and 48% of the atoms' spin on two C and one Cd, it has 4 C at 1.93 Å, where C had 4 C at 1.54 Å.", "The defect's own relaxation in DD-RSH-CAM gained 0.02 eV at +4, 0.01 eV at +3, 0.01 eV at +2, 0.01 eV at +1, 0.00 eV at 0, 0.01 eV at −1 and 0.01 eV at −2.", "At a charge of 0 the defect can capture an electron from the conduction-band bottom, which frees 2.84 eV. The atoms then move, by 0.3 amu^½ Å in mass-weighted distance, and give 0.13 eV to phonons, so the emission peaks at 2.71 eV. That relaxation includes its change of +0.04 eV from the first supercell to the larger one in r²SCAN, since that cell changed the two charges' energies unequally. By the forces that set off that motion, the phonons' mean energy is 120 meV, and so the Huang–Rhys factor is 1.1. That makes the band 0.30 eV wide at half its height in the cold, and 0.30 eV at 300 K. The two states' parabolas cross 13.6 eV up, which is the classical barrier to capture without light. Any error in DD-RSH-CAM's gap passes into these energies. Stiff modes rule the phonons' mean energy, so the Huang–Rhys factor is a lower bound. This hybrid's light, as it's calculated here, wasn't checked against measurement.", "That near the valence-band top, and at so high a charge, (+2/+1) may not lie in the gap at all, given the error of the correction for the cell's size."]}, "run_times": ["HSE06 single point, with a search for lower states, in our DFT code (128 atoms): 159 s on 8 vCPUs (AMD EPYC).", "HSE06 relaxation, with a search for lower states, in our DFT code, 10 runs (128 atoms): 114 to 1,233 s each on 8 vCPUs (AMD EPYC, Intel Xeon).", "HSE06 band edges of the host in our DFT code (2 atoms): 4 s on 16 vCPUs (AMD EPYC).", "DD-RSH-CAM single point, with a search for lower states, in our DFT code (128 atoms): 202 s on 8 vCPUs (AMD EPYC).", "DD-RSH-CAM relaxation, with a search for lower states, in our DFT code, 10 runs (128 atoms): 118 to 1,549 s each on 8 vCPUs (AMD EPYC, Intel Xeon).", "DD-RSH-CAM band edges of the host in our DFT code (2 atoms): 6 s on 16 vCPUs (AMD EPYC).", "HSE06 single point, with a search for lower states, in our DFT code (128 atoms): 12 s on one H200.", "DD-RSH-CAM single point, with a search for lower states, in our DFT code (128 atoms): 17 s on one H200.", "HSE06 single point of a reference in our DFT code, 2 runs (2 to 4 atoms): 16 to 35 s each on 8 vCPUs (AMD EPYC).", "r²SCAN single point, with a search for lower states, in our DFT code, 6 runs (128 atoms): 28 to 122 s each on 8 vCPUs (AMD EPYC, Intel Xeon).", "r²SCAN single point of a reference in our DFT code, 2 runs (2 to 4 atoms): 4 to 5 s each on 8 vCPUs (AMD EPYC).", "G₀W₀ of the host in our DFT code (2 atoms): 8 s on 16 vCPUs (AMD EPYC).", "G₀W₀ of a doped supercell in our DFT code (128 atoms): 102 s on 16 vCPUs (AMD EPYC)."]}